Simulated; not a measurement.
{"formula": "Nb3Cu2N", "space_group": "P4_132", "property": "electric field gradients and quadrupole couplings", "method": {"name": "r²SCAN", "program": "dft", "known_error": "In our tests on 74 crystals, 83 quadrupole couplings of various elements lay typically 10% from the measured ones, and within 25% four times in five, though small ones can be far off."}, "notes": ["The gradients are for atoms at rest. Vzz is the tensor's principal value of largest size. A coupling is the size of eQVzz/h, for the isotope's tabulated quadrupole moment Q (Stone, IAEA, INDC(NDS)-0833, 2021)."], "caution": "Some of these results are doubtful; see the notes after them.", "values": {"sites": {"Nb": {"Vzz_1e21_V_per_m2": 12.0, "asymmetry": 0.73, "isotope": "93Nb", "quadrupole_coupling_size_MHz": 93.1, "highest_NQR_line_MHz": 14.8}, "Cu": {"Vzz_1e21_V_per_m2": -1.19, "asymmetry": 0.0, "Vzz_axis": "along ⟨111⟩", "isotope": "63Cu", "quadrupole_coupling_size_MHz": 6.35, "highest_NQR_line_MHz": 3.17}, "N": {"Vzz_1e21_V_per_m2": -0.47, "asymmetry": 0.0, "isotope": "14N", "quadrupole_coupling_size_MHz": 0.233, "highest_NQR_line_MHz": 0.175}}}, "structure": {"cell": {"a": 6.889}, "sites": [["Nb", "12d", 0.125, 0.2069, 0.4569], ["Cu", "8c", 0.0721, 0.0721, 0.0721], ["N", "4a", 0.375, 0.375, 0.375]], "relaxed_in": "r²SCAN", "starting_structure": "a calculated one from the Alexandria database"}, "ground_state": {"method": "r²SCAN", "program": "dft", "energy_above_hull_meV_per_atom": 43, "magnetic_order": "none"}, "notes_on_the_results": {"notes": ["Among the atoms of Cu, Vzz lies along 4 different directions.", "By Löwdin's projections, Cu's d orbitals hold 9.65 electrons, and dxy + dx²−y² − (dxz + dyz)/2 − dz² is +0.03, with z along the axis of Vzz. These counts move charge from anions to cations, so they compare only between sites with like neighbours, and to about 0.03 electron. A positive imbalance makes Vzz more positive, but uneven p orbitals, which aren't counted, often outweigh it.", "At Nb and N, a coarser mesh of k-points may change the gradient by up to a quarter, or by 0.04 × 10²¹ V/m² where it is small."]}, "run_times": {"this_property": ["r²SCAN single point with electric field gradients (24 atoms, 9×9×9 k-mesh): 23 s on 16 vCPUs (Intel Xeon).", "r²SCAN single point with electric field gradients (24 atoms, 7×7×7 k-mesh): 45 s on 4 vCPUs (Intel Xeon).", "r²SCAN single point (24 atoms, 7×7×7 k-mesh): 70 s on 4 vCPUs (Intel Xeon).", "Together these used 14 vCPU-minutes."]}}